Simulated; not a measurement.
{"material": "GaN with Gd on 16.7% of the cation sites, as a (0001) film at -1% biaxial strain", "series": ["GaN with 8 X on cation sites, in a cell of 48 formula units, as a film at -1% strain: the element X changes", "GaN with n Gd on cation sites, in a cell of 48 formula units, as a film at -1% strain: the number n changes", "GaN with 8 Gd on cation sites, in a cell of 48 formula units, as a film: the strain changes"], "method": "Plane-wave PAW DFT in our DFT code, with static nuclei, in a neutral periodic cell of 48 formula units, Ga40Gd8N48. Structures were searched with the learned potential PET-MAD, which also proposed the steps, and relaxed on r²SCAN+rVV10's forces at the k-point (¼, ¼, ¼). Values in r²SCAN, PBEsol and LDA are each relaxed again in that functional, on its own lattice, and HSE06's are single points on the r²SCAN+rVV10 structures. Energies, gaps and charges are taken on four k-points that include Γ, after a search for lower electronic states, which also tries spin in the main method, and in the others if the gap is narrow. A gap is between the last filled and the first empty level there, a defect's included. The smooth cutoff is centred at 570 eV, or 510 eV in HSE06. The film is a bulk cell with no surfaces, whose plane is held at this strain from the same composition's stress-free wurtzite phase (positive is tensile). Its height is free. The cations are in one fixed quasi-random arrangement. The 4f shell of Gd is held in the core. Coordinations are Hoppe's effective ones, with their weighted bond lengths. The dopants' and vacancies' sites aren't searched again in the reversed state, so it can differ in energy. Uniform reversal is a climbing elastic band on which the columns of atoms along c are held in step. The atoms are otherwise free. A barrier is its top over the starting state. That top wasn't tested for a second unstable direction, so a lower way may lie beside it. The polarisation is half the charge that a reversal moves along c, by Berry phases. Those phases, and the images' and the reversed state's energies, are at (¼, ¼, ¼). The steepest slope is the field along c at which the band's own path would run downhill throughout. Nothing is relaxed in a field, so it only estimates the intrinsic coercive field. Real films switch by nuclei and moving walls, at lower fields. The free path holds no atoms, and its barrier depends on the cell's size. It was searched with PET-MAD, on which its way between the saddles rests. The other methods have only the saddle that is highest in the main one.", "known_errors": ["The checks against measurements give mean differences, for r²SCAN+rVV10 unless another method is named. Our marks were set beforehand. A value's is in brackets, and changes between compositions or stresses have to be within 50% of their size, with 80% going the right way.", "The polarisation, against the remanent one of AlScN, AlBN, AlYN, AlGdN, GaScN and ZnMgO films: 7% off on 15 values (mark 10%); the changes are 37% off; 6 of 6 go the right way. This met our marks.", "The steepest slope of a uniform reversal's energy against its polarisation, in stress-free cells, against alloy films' coercive fields: 4.0 times as large on 9 values (mark 50%). This missed our marks. In clamped AlScN it's 6 times. Films switch by nuclei and moving walls.", "That slope's relative changes, against those of coercive fields: the changes are 39% off; 12 of 14 go the right way. This met our marks.", "Barriers have no measured values. Other dopants weren't checked, nor the effects of vacancies.", "VASP's r²SCAN+rVV10 differs by 1% on 6 barriers (of 228 meV per formula unit on average).", "In undoped crystals, on 24 barriers (of 409 meV per formula unit on average), the differences from the RPA are 3% for r²SCAN+rVV10, 4% for r²SCAN, 8% for PBEsol, 4% for LDA and 2% for HSE06.", "The free path is searched twice, the second time harder, and the lower sound one is kept. ", "Our DFT code warns that the Berry phases' mesh is coarse, but 2×2×4 k-points changed 7 polarisations by 0.2% at most.", "Another quasi-random arrangement of the dopants changed 12 uniform barriers by 4% on average, and 19 meV per formula unit at most."], "starting_state": {"r²SCAN+rVV10": {"a_A": 3.257, "c_A": 5.308, "c_over_a": 1.63, "mean_u": 0.3779, "least_and_most_buckling_of_a_column_A": [0.32, 0.75], "volume_per_cation_site_A3": 24.38, "by_element": {"Ga": {"coordination": 4.0, "bond_A": 1.952, "bader_charge_e": 1.64}, "Gd": {"coordination": 4.0, "bond_A": 2.235, "bader_charge_e": 1.9}, "N": {"coordination": 3.7, "bond_A": 1.97, "bader_charge_e": -1.68}}, "mean_stress_in_the_plane_GPa": -3.4}, "gap_eV": {"r²SCAN+rVV10": 2.24, "HSE06": 3.12}}, "uniform_reversal": {"by the layered hexagonal structure": {"motion": "Each buckled layer flattens, and buckles the other way.", "barrier_meV_per_formula_unit": {"r²SCAN+rVV10": 501.8, "r²SCAN": 487.3, "PBEsol": 473.2, "LDA": 499.6, "HSE06": 496.4}, "polarisation_uC_per_cm2": {"r²SCAN+rVV10": 125.4, "r²SCAN": 124.8, "PBEsol": 125.2, "LDA": 127.7}, "steepest_slope_as_a_field_there_and_back_MV_per_cm": {"r²SCAN+rVV10": [41.5, 40.3], "r²SCAN": [40.7, 39.3], "PBEsol": [39.2, 38.3], "LDA": [41.9, 41.0]}, "reversed_state's_energy_meV_per_formula_unit": {"r²SCAN+rVV10": 5.5, "r²SCAN": 5.2, "PBEsol": 4.6, "LDA": 5.1}, "r²SCAN+rVV10": {"anions'_mean_travel_against_the_cations_A": 1.296, "effective_charge_of_an_anion_over_that_travel_e": -2.95, "images": {"charge_switched_uC_per_cm2": [0.0, 1.4, 9.0, 28.9, 57.3, 89.4, 123.9, 163.0, 196.9, 225.2, 244.0, 249.8, 250.8], "energy_meV_per_formula_unit": [0.0, 4.0, 32.9, 141.5, 313.3, 451.2, 502.2, 440.3, 288.8, 119.0, 26.1, 7.7, 5.5], "largest_force_left_eV_per_A": 0.08}}, "top": {"r²SCAN+rVV10": {"a_A": 3.257, "c_A": 5.37, "c_over_a": 1.649, "mean_u": 0.498, "least_and_most_buckling_of_a_column_A": [-0.01, 0.02], "volume_per_cation_site_A3": 24.67, "by_element": {"Ga": {"coordination": 3.1, "bond_A": 1.857, "bader_charge_e": 1.64}, "Gd": {"coordination": 4.1, "bond_A": 2.218, "bader_charge_e": 1.91}, "N": {"coordination": 2.8, "bond_A": 1.87, "bader_charge_e": -1.69}}, "mean_stress_in_the_plane_GPa": -16.5}, "gap_eV": {"r²SCAN+rVV10": 2.04, "HSE06": 2.83}}}}, "lowest_free_path_found": {"search": "PET-MAD relaxed 10 paths, towards 1 reversed state. The one that was kept, by its r²SCAN+rVV10 top, began as the route by the layered hexagonal structure, taken by single columns. It has 18 high summits in PET-MAD, of which r²SCAN+rVV10 refined 2.", "barrier_meV_per_formula_unit": {"r²SCAN+rVV10": 97.4, "r²SCAN": 91.9, "PBEsol": 92.0, "LDA": 98.1, "HSE06": 90.3}, "r²SCAN+rVV10": {"barrier_eV_per_cell": 4.68, "barrier_over_the_lowest_uniform_one": 0.19, "columns_at_the_top": {"under a fifth of the way": 16, "on their way": 1, "over four fifths of the way": 7}}, "top": {"r²SCAN+rVV10": {"a_A": 3.257, "c_A": 5.382, "c_over_a": 1.652, "mean_u": 0.4503, "least_and_most_buckling_of_a_column_A": [-0.76, 0.79], "volume_per_cation_site_A3": 24.73, "by_element": {"Ga": {"coordination": 3.9, "bond_A": 1.942, "bader_charge_e": 1.64}, "Gd": {"coordination": 4.0, "bond_A": 2.241, "bader_charge_e": 1.91}, "N": {"coordination": 3.6, "bond_A": 1.957, "bader_charge_e": -1.69}}, "mean_stress_in_the_plane_GPa": -5.1}, "gap_eV": {"r²SCAN+rVV10": 2.05, "HSE06": 2.9}}}, "changes": {"from": "GaN with Gd on 16.7% of the cation sites, as a (0001) film at 0% biaxial strain", "the barrier to uniform reversal by the layered hexagonal structure, in meV per formula unit": {"r²SCAN+rVV10": 42.5, "r²SCAN": 37.2, "PBEsol": 40.8, "LDA": 44.2, "HSE06": 37.9, "methods_agree_on_the_sign": "yes"}, "the barrier on the lowest free path found, in meV per formula unit": {"r²SCAN+rVV10": 3.7, "r²SCAN": 4.0, "PBEsol": 3.9, "LDA": 3.5, "HSE06": 5.1, "methods_agree_on_the_sign": "yes"}, "the polarisation that reverses by the layered hexagonal structure, in μC/cm²": {"r²SCAN+rVV10": 4.5, "r²SCAN": 4.5, "PBEsol": 4.6, "LDA": 4.7, "methods_agree_on_the_sign": "yes"}}, "r²SCAN+rVV10_structure_at_the_top_by_the_layered_hexagonal_structure": {"cell_A": [[9.772, 0.0, 0.0], [0.0, 11.283, 0.0], [0.0, 0.0, 10.74]], "fractional_positions": {"Ga": "0.9975 0.0050 0.9697; 0.1627 0.2463 0.9521; 0.9993 0.1648 0.2236; 0.1727 0.4076 0.2294; 0.9909 0.9985 0.4666; 0.1568 0.2444 0.4813; 0.9903 0.1696 0.7138; 0.1630 0.4056 0.7108; 0.0067 0.4955 0.9465; 0.1548 0.7579 0.9593; 0.0080 0.6810 0.2099; 0.1645 0.9300 0.1880; 0.9920 0.5007 0.4997; 0.1548 0.7488 0.4666; 0.9915 0.6701 0.7334; 0.1560 0.9276 0.7383; 0.3315 0.0025 0.9628; 0.4983 0.2528 0.9687; 0.3264 0.1735 0.1997; 0.5074 0.3948 0.2255; 0.5089 0.2442 0.4769; 0.3283 0.1565 0.7306; 0.3313 0.4911 0.9669; 0.4930 0.7444 0.9599; 0.4949 0.9330 0.2249; 0.5058 0.7505 0.4914; 0.5051 0.9217 0.7075; 0.8384 0.2583 0.9798; 0.6691 0.1597 0.2005; 0.6725 0.0006 0.4735; 0.8303 0.2488 0.4637; 0.6746 0.1627 0.7402; 0.8391 0.4198 0.7268; 0.6672 0.5012 0.9848; 0.8375 0.7417 0.9753; 0.8405 0.9203 0.2360; 0.6781 0.5003 0.4697; 0.8375 0.7487 0.4703; 0.6819 0.6746 0.7224; 0.8373 0.9169 0.7069", "Gd": "0.3278 0.0022 0.4624; 0.5183 0.4095 0.7260; 0.3152 0.6603 0.2089; 0.3328 0.4864 0.4697; 0.3231 0.6734 0.7252; 0.6671 0.9906 0.9660; 0.8534 0.4236 0.2208; 0.6595 0.6784 0.2260", "N": "0.0006 0.0057 0.2155; 0.1563 0.2497 0.1974; 0.9945 0.1616 0.4810; 0.1362 0.4018 0.4949; 0.9923 0.0068 0.7189; 0.1633 0.2400 0.7337; 0.9930 0.1688 0.9545; 0.1696 0.4115 0.9440; 0.0483 0.5254 0.2209; 0.1477 0.7731 0.1570; 0.0004 0.6620 0.4939; 0.1400 0.9063 0.4609; 0.0036 0.5001 0.7232; 0.1377 0.7689 0.7671; 0.9940 0.6581 0.9471; 0.1652 0.9304 0.9639; 0.3277 0.0104 0.2255; 0.5022 0.2364 0.1928; 0.3325 0.1980 0.4493; 0.5348 0.4036 0.4969; 0.3258 0.9948 0.6981; 0.4984 0.2190 0.7490; 0.3314 0.1665 0.9783; 0.4991 0.4191 0.9502; 0.3443 0.4670 0.2464; 0.4765 0.7780 0.2463; 0.3283 0.6844 0.4727; 0.5209 0.9137 0.5018; 0.3224 0.4871 0.6901; 0.5223 0.7548 0.7026; 0.3283 0.6577 0.9633; 0.4719 0.9021 0.9285; 0.6682 0.9942 0.2014; 0.8310 0.2333 0.2386; 0.6684 0.1613 0.4683; 0.8371 0.4165 0.4546; 0.6765 0.9984 0.7367; 0.8268 0.2578 0.7027; 0.6726 0.1846 0.9701; 0.8432 0.4213 0.9913; 0.6484 0.4898 0.1850; 0.8567 0.7583 0.2593; 0.6671 0.6619 0.4571; 0.8294 0.9165 0.4541; 0.7001 0.5202 0.7666; 0.8377 0.7560 0.6839; 0.6635 0.6743 0.9891; 0.8578 0.8996 0.9867"}}, "run_times": ["one route's r²SCAN+rVV10 relaxations and elastic bands in our DFT code, with starts and steps from PET-MAD (96 atoms): 3,114 s on 8 vCPUs (Intel Xeon).", "a search for paths with PET-MAD, and its r²SCAN+rVV10 saddles in our DFT code, 2 runs (96 atoms): 2,560 to 6,001 s each on 16 vCPUs (AMD EPYC, Intel Xeon).", "r²SCAN+rVV10 single points in our DFT code, with a search for lower electronic states and Bader charges (96 atoms): 1,680 s on 8 vCPUs (Intel Xeon).", "the phases, bands and saddle relaxed again in r²SCAN, in our DFT code, with steps from PET-MAD (96 atoms): 1,094 s on 8 vCPUs (AMD EPYC).", "r²SCAN single points in our DFT code, with a search for lower electronic states (96 atoms): 410 s on 8 vCPUs (Intel Xeon).", "the phases, bands and saddle relaxed again in PBEsol, in our DFT code, with steps from PET-MAD (96 atoms): 714 s on 8 vCPUs (Intel Xeon).", "PBEsol single points in our DFT code, with a search for lower electronic states (96 atoms): 382 s on 8 vCPUs (Intel Xeon).", "the phases, bands and saddle relaxed again in LDA, in our DFT code, with steps from PET-MAD (96 atoms): 1,900 s on 8 vCPUs (Intel Xeon).", "LDA single points in our DFT code, with a search for lower electronic states (96 atoms): 219 s on 8 vCPUs (AMD EPYC).", "HSE06 single points in our DFT code, with a search for lower electronic states (96 atoms): 32 s on one H100.", "r²SCAN+rVV10 single points in our DFT code, with a search for lower electronic states and Berry phases (96 atoms): 1,033 s on 8 vCPUs (Intel Xeon).", "r²SCAN single points in our DFT code, with a search for lower electronic states and Berry phases (96 atoms): 891 s on 8 vCPUs (Intel Xeon).", "PBEsol single points in our DFT code, with a search for lower electronic states and Berry phases (96 atoms): 643 s on 8 vCPUs (Intel Xeon).", "LDA single points in our DFT code, with a search for lower electronic states and Berry phases (96 atoms): 321 s on 8 vCPUs (AMD EPYC 9755)."]}